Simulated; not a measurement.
{"formula": "FeHfTaO6", "space_group": "P4_2nm", "property": "electric field gradients and quadrupole couplings", "method": {"name": "r²SCAN+U (U = 2.5 eV on Fe)", "program": "dft", "known_error": "In our tests on 74 crystals, none a known magnet or with a U, 83 quadrupole couplings lay typically 10% from the measured ones, but small ones can be far off, and in four salts with nearly degenerate d orbitals Fe's Mössbauer splittings were mostly 1.6 to 3 times too large."}, "notes": ["The gradients are for atoms at rest. Vzz is the tensor's principal value of largest size. A coupling is the size of eQVzz/h, for the isotope's tabulated quadrupole moment Q (Stone, IAEA, INDC(NDS)-0833, 2021). A site's number counts its element's sites in the structure's order.", "Spin–orbit coupling is left out, which can move the gradients at and beside Hf and Ta. In our tests it moved some heavy elements' by next to nothing, and Bi's in Bi₂Se₃ by over half.", "The gradients are those of the magnetic state, whose order, uneven filling of the orbitals or slight distortion can give a site a gradient or an asymmetry that the structure's symmetry forbids. Where it makes a site's atoms differ, the largest is given. An NQR line leaves out the hyperfine field of that order, which would split it.", "The remaining notes are on the crystal's structure and ground state.", "In our tests on oxides, the gap in r²SCAN with a U missed measured ones by 0.5 eV on average, and was about as often too wide as too narrow.", "r²SCAN+U can choose the wrong magnetic order, or give one to a crystal that really has none."], "caution": "Some of these results are doubtful; see the notes after them.", "values": {"sites": {"Fe": {"Vzz_1e21_V_per_m2": -1.6, "asymmetry": 0.63}, "Hf": {"Vzz_1e21_V_per_m2": 15.7, "asymmetry": 0.35, "isotope": "177Hf", "quadrupole_coupling_size_MHz": 1283, "highest_NQR_line_MHz": 271}, "Ta": {"Vzz_1e21_V_per_m2": -14.6, "asymmetry": 0.81, "isotope": "181Ta", "quadrupole_coupling_size_MHz": 1123, "highest_NQR_line_MHz": 224}, "O1": {"Vzz_1e21_V_per_m2": 2.64, "asymmetry": 0.94, "Vzz_axis": "towards a neighbouring Fe", "isotope": "17O", "quadrupole_coupling_size_MHz": 1.64, "highest_NQR_line_MHz": 0.437}, "O2": {"Vzz_1e21_V_per_m2": 3.62, "asymmetry": 0.81, "Vzz_axis": "at right angles to c (towards a neighbouring Fe)", "isotope": "17O", "quadrupole_coupling_size_MHz": 2.24, "highest_NQR_line_MHz": 0.611}, "O3": {"Vzz_1e21_V_per_m2": 3.5, "asymmetry": 0.88, "Vzz_axis": "at 36° to its shortest bond (to Ta)", "isotope": "17O", "quadrupole_coupling_size_MHz": 2.17, "highest_NQR_line_MHz": 0.585}}}, "structure": {"cell": {"a": 4.739, "c": 9.316}, "sites": [["Fe", "2a", 0, 0, 0], ["Hf", "2a", 0, 0, 0.3317], ["Ta", "2a", 0, 0, 0.6661], ["O", "4c", 0.1908, 0.1908, 0.8303], ["O", "4c", 0.1962, 0.1962, 0.5076], ["O", "4c", 0.2021, 0.2021, 0.1643]], "relaxed_in": "r²SCAN+U (U = 2.5 eV on Fe)", "starting_structure": "a calculated one from the Alexandria database"}, "ground_state": {"method": "r²SCAN+U", "program": "dft", "energy_above_hull_meV_per_atom": 32, "magnetic_order": "antiferromagnetic"}, "notes_on_the_results": {"notes": ["By Löwdin's projections, O1's p orbital along the axis of Vzz holds 1.67 electrons, and the two across it 1.69 each on average; O2's p orbital along the axis of Vzz holds 1.64 electrons, and the two across it 1.70 each on average; O3's p orbital along the axis of Vzz holds 1.65 electrons, and the two across it 1.70 each on average. These counts move charge from anions to cations, so they compare only between sites with like neighbours, and to about 0.03 electron. In our tests an imbalance of under 0.2 electron followed the gradient poorly.", "Where the asymmetry is near 1, Vzz's sign and axis say little."]}, "run_times": {"this_property": ["r²SCAN+U single point with electric field gradients (36 atoms, 96 k-points, spin-polarised): 97 s on 16 vCPUs (AMD EPYC).", "r²SCAN+U single point (36 atoms, 96 k-points, spin-polarised): 1.8 min on 16 vCPUs (AMD EPYC).", "Together these used 55 vCPU-minutes."]}}